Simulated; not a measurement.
{"title": "Selective deposition: MoCl₅ [molybdenum pentachloride] on a layer of the inhibitor hexyne [3-hexyne] on a disordered RuO₂ layer on Ru(0001), with 3.8 OH per nm² (a model of ruthenium's native oxide)", "layer": {"each_molecule_binds_by": "hexyne → C₆H₁₀*", "molecules_in_the_full_cell": 1, "molecules_per_nm2": 0.6, "note": "The layer is taken as given here, whether or not it would form and last at a process's temperature."}, "notation": "A star marks what is bound to the surface, and an inhibitor's group is written as its formula in square brackets.", "series": [{"series": "Selective deposition: MoCl₅ [molybdenum pentachloride] on a layer of hexyne [3-hexyne] on each surface", "what_changes": "the surface"}, {"series": "Selective deposition: each precursor on a layer of hexyne [3-hexyne] on a disordered RuO₂ layer on Ru(0001), with 3.8 OH per nm² (a model of ruthenium's native oxide)", "what_changes": "the precursor"}, {"series": "Selective deposition: MoCl₅ [molybdenum pentachloride] on a layer of each inhibitor on a disordered RuO₂ layer on Ru(0001), with 3.8 OH per nm² (a model of ruthenium's native oxide)", "what_changes": "the inhibitor"}], "method": {"slab": "The slab has 3 atomic layers of the metal, of which the lowest is held at the bulk's places, under 16 formula units of RuO₂ that a learned potential cooled from 1400 K. r²SCAN+rVV10 chose the places of three split water molecules, and then relaxed shaken forms and the potential's annealed ones, until 60 further shakes gained under 0.02 eV. Learned potentials proposed the layer's packing. For this record DFT relaxed all but the 25 held atoms of the slab's 148 (Ru₉₁C₆H₁₆O₃₅), in a periodic cell of 13.49 by 13.49 Å at 120° (1.57 nm²) that is 25 Å high.", "dft": "Plane-wave PAW DFT, with a cutoff of 540 eV (around which the plane waves fade out), the single k-point (0.25, 0.25), Gaussian smearing of 0.2 eV and a dipole correction. Each gas is one molecule in a box, at the same cutoff. Structures were converged on r²SCAN+rVV10's own forces, to 0.05 eV/Å, or at worst 0.1, unless a doubt says otherwise, by our optimiser, in which a learned potential only chooses the next point. Each energy is then a single point with a search for lower electronic states, magnetic ones included. The values in optB88-vdW and rev-vdW-DF2 are such single points on r²SCAN+rVV10's structures, and not those methods' own minima or saddles.", "search": "The structures were proposed by the potential PET-MAD (PET-MAD-S 1.6, learned from r²SCAN without spin), with D3(BJ) added. For binding, the whole precursor was dropped on the layer from up to 32 starts, and the lowest were briefly annealed with the layer. A reaction's own start counts as bound too, unless the potential's way in to it has a hump that would hinder it. A lower start behind such a hump is noted, or listed as a reaction if it binds by over 1.8 eV. Each search's energies count from the lowest, in DFT, of a few forms of the layer alone, among them any lower one that it had itself made. These reactions were searched, unless a note says otherwise: the sort that is fastest on the clean face and up to two others, at the roomiest places that the layer leaves, and the likeliest of a few sorts of attack on the inhibitor. For each, the precursor was lowered into the layer from up to 32 starts, held with its bonds half made, and annealed. The lowest structures were climbed to saddles, or scanned along those bonds. Where the top was low, the precursor was also drawn back out by stages, to look for a higher point on its way in. DFT then converged the best path's top and its products, but didn't follow the path between them. A saddle has a negative curvature in DFT along the reacting bonds, and may have soft unstable motions besides. Where none was reached, the top is a structure that springs held, without the springs' energy, which can lie above or below the true saddle. Where the way in has a top too, the values are for the one whose free energy at 500 K is estimated to be higher, and each rate takes whichever is higher by its own method and temperature. A second learned potential also annealed some of the best structures, and its structure is used where DFT found that clearly lower. A lower pose or path, or another reaction altogether, may exist.", "warnings": "The optimiser's points go through the program's interface for dynamics, which can warn of a trajectory's energy whenever the search jumps to an unrelated structure. A real change of electronic state at a given structure shows against its single point, and is then listed as a doubt.", "states": "All of these are r²SCAN+rVV10's, unless a key names another method. An atom's number is its place in the cell, and a bonded neighbour is any atom within about 1.3 times the sum of the covalent radii, which at a saddle can be a mere contact. Energies count from the surface before the step, with any arriving gas far away. Atoms' moments are Hirshfeld's. The dipole is the whole cell's, and is positive where its positive end is on top. The room above a site is the mean distance to the inhibitors' nearest heavy atom from points 1.5, 3 and 4.5 Å above it, each counted up to 6 Å. Positions are those of the precursor and the atoms that hold it, with the vacuum along +z.", "rates": "Rates are by transition-state theory, from each named method's energies on r²SCAN+rVV10's structures, with a value for each temperature. The spread is the range of the methods' logarithms. rev-vdW-DF2 and optB88-vdW are close kin, so their agreement shows little. Gases are ideal, with their translation, rigid rotation, symmetry number and spin. Vibrations from the clean face are r²SCAN+rVV10's harmonic ones for the same sort of state without the inhibitor, so they leave out any entropy that crowding takes. Estimated vibrations come from a rule of ours, which turns a gas's rigid motions into soft vibrations and is fitted to calculated ones, so their prefactors are only typical ones. On 919 calculated states, most of them outside that fit, it misses the free energy's thermal part by 12% on average (about 13-fold in a rate at 280 °C), and by far more with bulky ligands, so it's shifted to match a like calculated state where there is one. Every site is taken to cover 0.2 nm², to match the calculated one, to ignore its neighbours and to trap each molecule that strikes it while it's empty. Desorption follows from that by detailed balance. “At once” marks a constant over kT/h, about 10¹³ s⁻¹, where this theory fails and no spread is given. A reaction's rate is how fast an unreacted site is converted for good, if that were its only reaction. A product can fall back until its by-product leaves, or until a further step uses it up, which is assumed to take a second. Only the time that a site spends unreacted is counted, so a rate can exceed that step's. The rate includes the wait for a molecule, so it can't exceed the collisions, and methods that all reach that limit may still differ on the barrier. Tunnelling, other conformers and a weakly bound molecule's free gliding are left out, so the spread isn't the whole error. These are single steps on an ideal face, and not rates of growth."}, "known_errors": ["This method's transition states missed our check against measurements: r²SCAN+rVV10 put 18 of 19, mostly of small molecules on silicon and metals, lower against the gas than experiments do, and was off by 0.38 eV on average (76% of their mean size, or 3.7 decades in a rate at 250 °C), and rev-vdW-DF2 by 0.30 eV (59%). A second check judged r²SCAN+rVV10's mean errors by pass marks that we fixed beforehand. Its measurements are mostly of small molecules, and its desorptions mostly of weakly bound ones, near 200 K. The 55 free-energy barriers to desorption from metals were 22% off, mostly too high, which passes, but is no better than guessing one value for all (rev-vdW-DF2 was 30% off, mostly too low, and misses). Without Au and Ag r²SCAN+rVV10's error is 32%, which would miss. The 31 on bare oxides and graphite were 18% off, which passes (rev-vdW-DF2 was 29% off, and misses). The 20 prefactors of desorption were 1.5 decades off, mostly too high, which only just passes, but is no better than guessing one value for all. The 16 free-energy barriers to a first reaction on metals were 26% off, mostly too low, which misses (rev-vdW-DF2 was 26% off, mostly too low, and misses). The 14 free-energy barriers to a layer's decomposition on metals were 51% off, mostly too high, which misses, and is no better than guessing one value for all (rev-vdW-DF2 was 50% off, and misses). The worst was four times too high, in a perfect layer that left its fragments no free site, and 3 more layers gave no value. The 10 chances that a precursor reacts at a collision were 4.2 decades off, too high in 8, which misses, and is no better than guessing one value for all (rev-vdW-DF2 was 4.0 decades off, too high in 8, and misses). About half of those references are our estimates from the dose that saturates a face, whereas the calculation is for its best site. The 12 chances that H₂ or CH₄ reacts at a collision with a metal were 1.6 decades off, too high in 12, which passes (rev-vdW-DF2 was 1.0 decades off, too high in 10, and passes). The 43 full layers' densities were 27% off, which misses. On metals the outcome was right for 42 of 43 molecules that react on heating, and 18 of 27 that leave whole, which misses. Another 5 of its slowest cases hadn't ended. No rate was checked for a precursor of Mo, Ru or Hf, on a native oxide, or for any precursor on a layer.", "The layer is one packing in a small periodic cell, on an ideal slab, and a missing molecule repeats in every cell. A real layer has a range of gaps, and boundaries and dirt, and can spread aside to make room. A co-reactant can also change it, as by hydrolysing a silane's remaining ligands. So these numbers don't say whether a real film grows. No barrier in a layer has been checked against a measurement.", "Forty cases on layers were searched again, from another seed and with twice the effort. In r²SCAN+rVV10, 76 bound states moved by 0.06 eV on average (5% of the binding), and three were lower by 0.2 to 0.9 eV. 126 reactions' tops moved by 0.15 eV (13% of their mean distance from the gas's level): 12 were lower by 0.2 to 1.3 eV, and 14 higher by 0.2 to 1.0. So the fastest rate at 250 °C moved over a hundredfold on 17 of 75 faces. Both searches share their potentials and their rules for sites, and can miss the same path.", "Outside the rates, energies are electronic ones, extrapolated to no smearing, with no zero-point, thermal or entropy terms and no spin–orbit coupling. They hold for this slab and coverage, and the slab's size wasn't varied for this case.", "These are calculated steps on ideal slabs, and no forecast of whether or where a film grows, even where the methods agree. A rule that we built on such steps called 22 of 50 published cases of selective deposition rightly (44%), where always saying “no selectivity” gets 25."], "on_the_full_layer": {"the_layer_alone": {"room_above_the_roomiest_site_Å": 6.0, "moments_muB": {"cell": -2.0}, "work_function_eV": 4.62, "cell's_moment_by_method_muB": {"r²SCAN+rVV10": 2.0, "rev-vdW-DF2": 0.0, "optB88-vdW": 0.0}, "dipole_e_Å": 0.56}, "binding": {"doubts": ["Some of these results are doubtful; see the notes after them."], "value": {"quantity": "adsorption energy of the whole precursor, which is negative where it binds", "eV": {"r²SCAN+rVV10": -2.24, "optB88-vdW": -1.95, "rev-vdW-DF2": -1.6}, "agreement": "The slab's 3 methods with dispersion agree on the sign, and span 0.64 eV, or 29% of r²SCAN+rVV10's value."}, "held_by": "bonding of its Mo to the face's O, bonding of its Cl to the face's Ru and hydrogen bonding of its Cl to the face's H", "shortest_distances_Å": {"its Cl to the face's Ru": 2.3, "its Mo to the face's O": 1.89}, "height_of_its_Mo_above_the_undisturbed_layer's_highest_heavy_atom_Å": -1.3, "bader_charge_of_the_bound_molecule_e": -0.32, "notes": ["In optB88-vdW the atoms' moments differ much from r²SCAN+rVV10's in the bound precursor and the layer alone.", "In rev-vdW-DF2 the atoms' moments differ much from r²SCAN+rVV10's in the bound precursor and the layer alone."], "notes_on_the_results": {"doubts": ["The program warned of the electronic state or energy of the bound precursor (misaligned moment)."]}}, "reactions": [{"sort": "scission of its Mo–Cl bond", "equation": "MoCl₅ → MoCl₄* + Cl*"}], "not_searched": ["No further reaction was searched, since in the learned potential the precursor reacts freely with the face itself."], "rates": {"celsius": [250, 400, 550], "gas_pressure_Pa": 10, "log10_collisions_with_a_site_per_second": [4.1, 4.1, 4.0], "the_whole_molecule": {"vibrations": "estimated", "entropy_of_adsorption_J_per_mol_K_at_400_C_and_1_bar": -213, "desorption": {"log10_prefactor_per_second_at_400_C": 19.0, "arrhenius_activation_energy_eV_at_400_C": {"r²SCAN+rVV10": 2.18, "rev-vdW-DF2": 1.54, "optB88-vdW": 1.89}, "log10_rate_constant_per_second": {"r²SCAN+rVV10": [-2.1, 2.7, 5.6], "rev-vdW-DF2": [4.1, 7.5, 9.6], "optB88-vdW": [0.7, 4.8, 7.4], "spread": [6.2, 4.8, 4.0]}}, "log10_share_of_sites_taken_if_it_did_not_react": {"r²SCAN+rVV10": [0.0, 0.0, -1.6], "rev-vdW-DF2": [-0.3, -3.4, -5.5], "optB88-vdW": [0.0, -0.8, -3.4], "spread": [0.3, 3.4, 3.9]}}, "reactions": [{"equation": "MoCl₅ → MoCl₄* + Cl*"}]}}, "notes_on_the_results": {"doubts": ["This is one patch of 1.6 nm², whose sites differ from each other and from other patches', and it has many forms of much the same energy. Its thickness and oxygen content were set, and not calculated. In r²SCAN+rVV10 some of its Ru have weak moments, which weren't checked against a measurement."]}, "run_times": ["annealing of the layer with the learned potential PET-MAD and D3(BJ) (148 atoms): 382 s on 16 vCPUs (Intel Xeon).", "search for the precursor's poses on the layer with the learned potential PET-MAD and D3(BJ) (154 atoms): 852 s on 16 vCPUs (AMD EPYC).", "search for the precursor's reaction in the layer with the learned potential PET-MAD and D3(BJ) (154 atoms): 2,771 s on 16 vCPUs (AMD EPYC).", "r²SCAN+rVV10 relaxation of a molecule in the DFT code, with the learned potential PET-MAD choosing the steps (6 atoms): 104 s on 8 vCPUs (AMD EPYC).", "r²SCAN+rVV10 single point of a molecule in the DFT code, with a search for lower electronic states (6 atoms): 59 s on 8 vCPUs (AMD EPYC).", "r²SCAN+rVV10 relaxation, with the learned potential PET-MAD choosing the steps, 5 runs (148 to 154 atoms): 1,293 to 3,189 s each on 16 vCPUs (AMD EPYC, Intel Xeon).", "anneals by molecular dynamics, and relaxations with a learned potential, and not DFT, 3 runs (154 atoms): 59 to 109 s each on one shared H100.", "r²SCAN+rVV10 single point, with a search for lower electronic states, 4 runs (148 to 154 atoms): 1,313 to 6,201 s each on 16 vCPUs (AMD EPYC, Intel Xeon).", "r²SCAN+rVV10 search for a saddle in the DFT code, with the learned potential PET-MAD choosing the steps (154 atoms): 5,665 s on 16 vCPUs (AMD EPYC).", "rev-vdW-DF2 single point, with a search for lower electronic states, 4 runs (148 to 154 atoms): 459 to 1,566 s each on 16 vCPUs (AMD EPYC, Intel Xeon).", "optB88-vdW single point, with a search for lower electronic states, 4 runs (148 to 154 atoms): 391 to 580 s each on 16 vCPUs (AMD EPYC).", "rev-vdW-DF2 single point of a molecule in the DFT code, with a search for lower electronic states (6 atoms): 35 s on 8 vCPUs (AMD EPYC).", "optB88-vdW single point of a molecule in the DFT code, with a search for lower electronic states (6 atoms): 36 s on 8 vCPUs (AMD EPYC)."]}